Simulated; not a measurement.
{"formula": "MoSe1.485Te0.515", "space_group": "R3m", "property": "random alloy", "of": {"alloy": "Mo(Se1-xTex)2", "x": 0.258}, "method": {"name": "r²SCAN+rVV10 on a special quasirandom cell of 99 atoms, at 0 K and without the entropy of mixing; the gap is HSE06's without spin–orbit coupling, self-consistent on one k-point, plus what a dense mesh adds in the end members, and with degenerate band edges averaged", "program": "The DFT code, and icet 4.0 for the arrangement", "known_error": "In our tests on 150 semiconductors to which it gave 1 to 4 eV, HSE06 missed the measured gap by 0.3 eV on average, and was up to about 1 eV too narrow in ionic ones; in 15 alloys, mostly of tetrahedral semiconductors, its bowing was 0.2 eV off on average."}, "notes": ["A point with no name holds a band edge of an end member, and in the alloy may lie on a valley's slope.", "The gap with spin–orbit coupling is HSE06's, less the 0.02 eV that the coupling takes from the end members' gaps in r²SCAN+rVV10, in proportion.", "The distances are means over each shared site's 3 nearest atoms.", "Te is spread evenly over 2 kinds of site, though real atoms may prefer one.", "The formation energy is relative to bcc Mo, trigonal Te and trigonal Se.", "Our list of phases has no other structure of this formula, so none was compared.", "Coordinates of k are in the reciprocal axes of the conventional cell."], "values": {"band_gap_eV": 1.39, "band_gap_with_spin_orbit_eV": 1.37, "gap_type": "indirect", "valence_top_at": "zone-boundary point k = (0, 0, 1.5)", "conduction_bottom_at": "near k = (0.19, 0.19, 0)", "least_direct_gap_eV": 1.76, "gaps_to_the_conduction_edge_at_other_points_eV": {"near k = (0.33, 0.33, 0.25)": 1.49}, "bowing_at_this_x_eV": -0.09, "end_members_gaps_in_this_structure_eV": {"MoSe2": 1.41, "MoTe2": 1.27}, "mixing_energy_meV_per_atom": 11.7, "interaction_parameter_eV_per_shared_site": 0.092, "formation_energy_eV_per_atom": -0.626, "density_g_per_cm3": 6.97, "volume_Å3_per_atom": 22.16, "volume_above_vegards_law_percent": 1.2, "mean_nearest_neighbour_distances_Å": {"Mo–Se": 2.53, "Mo–Te": 2.71}}, "structure": {"cell": {"a": 3.365, "c": 20.342}, "sites": [["Mo", "3a", 0, 0, 0], [{"Se": 0.742, "Te": 0.258}, "3a", 0, 0, 0.2503], [{"Se": 0.742, "Te": 0.258}, "3a", 0, 0, 0.4168]], "relaxed_in": "r²SCAN+rVV10", "starting_structure": "one between the relaxed MoSe2 and MoTe2, both begun in the structure of MoSe2, which is a calculated one from the Open Quantum Materials Database"}, "ground_state": {"method": "r²SCAN+rVV10", "program": "dft", "energy_above_hull_meV_per_atom": 12}, "notes_on_the_results": {"notes": ["The structure is the supercell's average, in MoSe2's symmetry, and the atoms lie up to 0.23 Å from its sites. A learned potential took the relaxation's first steps, and DFT finished it."]}, "run_times": {"this_property": ["r²SCAN+rVV10 single point, 4 runs (3 atoms): from 8 s to 21 s (both of those: 264 k-points) on 4 vCPUs, summing to 62 s.", "r²SCAN+rVV10 relaxation, 5 runs (3 atoms): from 15 s (196 k-points, 2 steps) to 78 s (196 k-points, 10 steps) on 4 vCPUs, summing to 4.1 min.", "r²SCAN+rVV10 relaxation (99 atoms, 2×2×2 k-mesh, 7 steps): 60 min on 16 vCPUs (AMD EPYC).", "r²SCAN+rVV10 single point with band energies, 7 runs (3 atoms): from 5 s (33 k-points, bands at 5 k-points) to 19 s (338 k-points, bands at 157 k-points) on 4 vCPUs, summing to 74 s.", "r²SCAN+rVV10 single point with band energies (99 atoms, 1 k-point, bands at 10 k-points): 14 min on 16 vCPUs (Intel Xeon).", "The learned potential PET-MAD, first guess at the structure, which DFT may not use (3 atoms): 12 s on 4 vCPUs (Intel Xeon).", "The learned potential PET-MAD, relaxations of the shaken end members, with the choice of their supercell (99 atoms): 35 s on 4 vCPUs (Intel Xeon).", "HSE06 single point with band energies, 4 runs (3 atoms, bands at 5 k-points): from 20 s (33 k-points) to 23 s (256 k-points) on 16 vCPUs (AMD EPYC), summing to 87 s.", "icet and the learned potential PET-MAD, search for a special quasirandom structure, and its relaxation to start DFT from (99 atoms): 48 s on 4 vCPUs (Intel Xeon).", "r²SCAN+rVV10+SOC single point with band energies, 2 runs (3 atoms, 33 k-points, bands at 5 k-points): 13 to 31 s each on 4 vCPUs.", "HSE06 single point with unfolded bands (99 atoms, 1 k-point, bands at 3 k-points): 56 min on 32 vCPUs (AMD EPYC).", "Together these used 50 vCPU-hours.", "Its runs, timed or not, include those on its pure end members."]}}